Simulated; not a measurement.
{"step": "CH3NCNCH3* → CH3NCNCH2* + H*", "face": "CoSi₂(111)", "about": "Part of a network of reactions for the thermal atomic layer deposition of CoSi2 on itself. The slab was cut from the crystal at rev-vdW-DF2's lattice (a = 5.349 Å), and is 10.7 Å thick, with its lowest 50% of atoms held and Si outermost. In rev-vdW-DF2 it had the lowest surface energy of 18 endings of 9 low-index faces that aren't polar, each in its smallest cell, at chemical potentials midway between those of the film's equilibria with its two neighbouring solids. In rev-vdW-DF2's tests of this slab with Cl, CO and an adatom, a finer k-mesh than the energies' moved an energy of adsorption by up to 0.02 eV (1.6%), a wider cell (where the site was the same) by 0.01 eV (1.2%), and more held layers by 0.09 eV (7.5%), where the percentages are of those energies' mean size.", "method": "Plane-wave PAW DFT in our DFT code. rev-vdW-DF2 made the structures and vibrations, from starts that learned potentials proposed, and r²SCAN+rVV10, optB88-vdW and RPBE are single points on those structures. optB88-vdW is close kin to rev-vdW-DF2, so their agreement shows little, and RPBE has no dispersion, so it binds large fragments too weakly. A star marks what is adsorbed. Each fragment is alone in its cell on a clean face, where a film that grows is crowded and rough. Energies are electronic, with no zero-point energy unless they say so. The slab is Co36Si72, with its lowest 54 atoms held, in a cell of 1.12 nm² by 27.5 Å, with a dipole correction. Its k-mesh is 2×2 shifted for structures and 3×3 shifted for energies, which are extrapolated from a Gaussian smearing of 0.2 eV. Each energy had a search for lower electronic states. rev-vdW-DF2's also tested for a magnet, and the other methods have spin only where it found one. Wavenumbers are with the slab held still, so by the reduced mass the stretch of a bond to one of its atoms is too low, by up to about half where that atom is much the lighter. Reactants and products are each at their lowest found, and apart, from runs that aren't among those timed here. Free molecules and solids were relaxed in rev-vdW-DF2 too, in cells and meshes of their own, and each method has one cutoff for them and the slab. Atoms count as bonded within 1.22 times the sum of their covalent radii plus 0.1 Å, and hollows of different stacking aren't told apart.", "search": "The learned potential PET-MAD began 18 scans and 40 guesses with the bonds half made, and refined the lowest, which it also tried at 24 other places. Another learned potential climbed from 32 copies of the lowest tops. DFT tried 3 of the lowest paths, and a lower one may exist. Moves between sites and conformers are taken to be faster than the step. One calculator jumped between all these structures, which is the likely cause of any warning on its trajectory's energy.", "known_errors": ["Against 15 barriers of small molecules on Ru, Rh, Ir and NiAl, derived from measurements (three are those of functionals that match molecular beams, one of them RPBE), the mean absolute error was 0.41 eV (46% of the mean size) in rev-vdW-DF2, 0.50 (55%) in r²SCAN+rVV10, 0.35 (39%) in optB88-vdW and 0.16 (18%) in RPBE. On average rev-vdW-DF2 put the 7 from the gas 0.56 eV (77%) too low, the 5 splittings on the surface 0.29 eV (31%) too low and the 3 recombinations 0.28 eV (22%) too high. In rev-vdW-DF2, 29 differences between them of over 0.2 eV (0.87 on average) were 58% off, and 86% had the right sign. So rev-vdW-DF2 missed our pass mark (0.2 eV and 25%, with differences under 50% off and 85% right in sign). RPBE met it. Trends between faces are barely tested. No measured case had a halogen, a precursor or a large ligand, or was on Mo or a silicide.", "A random 162 steps were searched again on PET-MAD alone, about three times as hard and from another seed. In rev-vdW-DF2 its top was over 0.1 eV lower (about 14% of a typical barrier) in 24, and that much higher in 11. Only 10 of the lower ones were converged saddles that lead to the products, and those were at most 0.5 eV lower.", "As a test of the program alone, VASP made r²SCAN+rVV10 single points on the same structures for 1099 steps of smaller fragments without spin. Its barriers differed from our DFT code's by a mean 0.004 eV (0.6% of their mean size), and by at most 0.03."], "outcome": "The top is a saddle that was converged on DFT's forces, with a negative curvature along its mode. DFT relaxations from its two sides gave the structures before and after it. Those could stop at 0.05 eV/Å, so either may be a shelf and no true minimum.", "top_above_the_reactants_eV": {"rev-vdW-DF2": 1.6, "r²SCAN+rVV10": 1.66, "optB88-vdW": 1.66, "RPBE": 1.66, "range": "0.06 eV, 4% of their mean size (0.06 eV without RPBE)"}, "top_above_the_free_molecule_eV": {"rev-vdW-DF2": -0.85, "r²SCAN+rVV10": -1.16, "optB88-vdW": -0.74, "RPBE": 0.37, "range": "1.53 eV, 196% of their mean size (0.42 eV without RPBE)", "signs": "differ, but only by RPBE's"}, "reaction_energy_eV": {"rev-vdW-DF2": 0.84, "r²SCAN+rVV10": 0.81, "optB88-vdW": 0.86, "RPBE": 0.9, "range": "0.09 eV, 11% of their mean size (0.05 eV without RPBE)", "signs": "agree"}, "rates": {"about": "By transition-state theory, at kT/h over the highest in free energy of the top and the two sides, with no tunnelling, diffusion or count of equivalent paths. Where two fragments meet, a constant is per site, and is to be multiplied by both coverages. The adsorbate's atoms vibrate harmonically on a rigid slab, with imaginary modes and those under 50 cm⁻¹ raised to that, which understates the entropy of what is loosely bound.", "°C": [200, 300, 400], "forward": {"rev-vdW-DF2_zero_point_change_to_the_top_eV": -0.22, "rev-vdW-DF2_prefactor_over_the_top_at_300_°C_per_s": "4.1e+12", "log10_rate_constant_per_s": {"rev-vdW-DF2": [-2.2, 0.5, 2.3], "r²SCAN+rVV10": [-2.8, -0.1, 1.9], "optB88-vdW": [-2.8, -0.1, 1.9], "RPBE": [-2.9, -0.1, 1.8], "range": [0.7, 0.6, 0.5], "range_without_RPBE": [0.6, 0.6, 0.4]}}, "backward": {"rev-vdW-DF2_zero_point_change_to_the_top_eV": -0.07, "rev-vdW-DF2_prefactor_over_the_top_at_300_°C_per_s": "1.7e+13", "log10_rate_constant_per_s": {"rev-vdW-DF2": [5.8, 7.1, 8.1], "r²SCAN+rVV10": [4.8, 6.4, 7.4], "optB88-vdW": [5.4, 6.8, 7.8], "RPBE": [5.7, 7.1, 8.0], "range": [1.0, 0.7, 0.7], "range_without_RPBE": [1.0, 0.7, 0.7]}}, "from_the_gas": {"about": "Of an ideal gas that is trapped at every collision, and then either leaves or takes this step, on 15 sites a nm².", "collisions_per_site_and_s_at_10_Pa": [9600.0, 8800.0, 8100.0], "log10_chance_per_collision": {"rev-vdW-DF2": [0.0, 0.0, 0.0], "r²SCAN+rVV10": [0.0, 0.0, 0.0], "optB88-vdW": [0.0, 0.0, -0.1], "RPBE": [-8.7, -8.2, -7.8], "range": [8.7, 8.2, 7.8], "range_without_RPBE": [0.0, 0.0, 0.1]}}}, "in_rev-vdW-DF2": {"apart": {"CH3NCNCH3*": "N to 1 Si (×2); C to 1 Co and 2 Si", "CH3NCNCH2*": "C to 1 Si; C to 1 Co and 1 Si; N to 1 Si", "H*": "H to 1 Co and 1 Si"}, "along_the_path": {"before": {"eV_against_the_top_on_the_structures_mesh": -0.67, "parting_C8–H10_Å": 1.11, "bonded": "N to 1 Si; C to 1 Co"}, "top": {"eV_against_the_top_on_the_structures_mesh": 0.0, "parting_C8–H10_Å": 1.54, "bonded": "N to 1 Si; C to 1 Co; H to 1 Co"}, "after": {"eV_against_the_top_on_the_structures_mesh": -0.6, "parting_C8–H10_Å": 3.32, "bonded": "N to 1 Si; C to 1 Co; H to 1 Co and 1 Si"}}, "at_the_top": {"bonds_to_the_slab_Å": {"N5–Si(s)": [1.8], "C6–Co(s)": [1.98], "H10–Co(s)": [1.79]}, "own_bonds_Å": {"C1–N5": 1.46, "N5–C6": 1.35, "C6–N7": 1.33, "N7–C8": 1.33}, "bader_charge_e": -0.92, "bader_charges_e": {"C1": 0.33, "N5": -1.42, "C6": 0.79, "N7": -1.17, "C8": 0.49}, "work_function_eV": {"clean": 5.15, "with_it": 4.51}, "d_band_centre_of_the_bonded_atoms_when_clean_eV": -1.26, "largest_move_of_a_slab_atom_Å": 0.2, "wavenumbers_cm-1": "893i 70 97 116 140 182 236 248 313 341 360 543 601 740 808 931 992 1080 1102 1136 1160 1179 1323 1396 1418 1438 1451 1473 2897 2938 3002 3029 3051", "structure_Å": "C1 0.00 0.00 2.99; H2 0.22 1.00 3.40; H3 -0.68 -0.52 3.68; H4 0.93 -0.58 2.90; N5 -0.60 0.12 1.67; C6 -1.67 0.91 1.40; N7 -2.17 1.70 2.34; C8 -3.36 2.31 2.29; H9 -4.24 1.74 1.94; H10 -3.40 3.25 1.07; H11 -3.54 3.08 3.04; Si(s) -0.02 -0.36 0.04; Co(s) -2.00 0.84 -0.55; Co(s) -3.83 3.99 -0.50"}}, "notes": ["No barrier was sought between the gas and its adsorbed state."], "run_times": ["a search for a fragment's poses with the learned potential PET-MAD (119 atoms): 1,579 s on 16 vCPUs (AMD EPYC).", "a search for a step's saddles with the learned potential PET-MAD (119 atoms): 1,841 s on 16 vCPUs (AMD EPYC).", "rev-vdW-DF2 search for a saddle and its ends in our DFT code, with the learned potential PET-MAD choosing the steps (119 atoms): 1,210 s on 16 vCPUs (AMD EPYC).", "rev-vdW-DF2 relaxation of a slab in our DFT code (108 atoms): 32 s on 16 vCPUs (AMD EPYC).", "rev-vdW-DF2 single point on a slab in our DFT code, with a search for lower electronic states, 3 runs (108 to 119 atoms): 19 to 322 s each on 16 vCPUs (AMD EPYC).", "r²SCAN+rVV10 single point on a slab in our DFT code, with a search for lower electronic states, 2 runs (108 to 119 atoms): 115 to 252 s each on 16 vCPUs (AMD EPYC).", "optB88-vdW single point on a slab in our DFT code, with a search for lower electronic states, 2 runs (108 to 119 atoms): 45 to 78 s each on 16 vCPUs (AMD EPYC).", "RPBE single point on a slab in our DFT code, with a search for lower electronic states, 2 runs (108 to 119 atoms): 34 to 68 s each on 16 vCPUs (AMD EPYC).", "searches for saddles and their ends with a learned potential, and not DFT (119 atoms): 38 s on one shared H100.", "rev-vdW-DF2 force constants of an adsorbate by finite differences in our DFT code, 2 runs (119 atoms): 441 to 828 s each on 16 vCPUs (AMD EPYC)."]}